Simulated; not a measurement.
{"formula": "Ca2Ta2O7", "space_group": "C2/m", "property": "point defect", "of": {"defect": "O vacancy", "site": ["O", "4i", 0.4345, 0, 0.707]}, "method": {"name": "HSE06 supercell at one k-point, with the atoms held where r²SCAN left them after a search in PBEsol, and corrected for its size", "program": "VASP 6.6.1, with our DFT code for the band gap and the permittivities, and pydefect 0.10.1 for the correction", "known_error": "Seven anion vacancies' levels were 0.5 eV from measured ones on average."}, "notes": ["Only the nearest neighbours are listed, so longer bonds may be left out.", "The remaining notes are on the crystal's structure and ground state.", "In a wide-gap oxide of Ti, V, Nb, Ta, Mo or W, the gap in r²SCAN is typically 0 to 15% below the measured edge of absorption, by our tests."], "caution": "Some of these results are doubtful; see the notes after them.", "structure": {"cell": {"a": 6.709, "b": 9.698, "c": 5.514, "beta": 100.68}, "sites": [["Ca", "4g", 0, 0.3122, 0], ["Ta", "4i", 0.255, 0, 0.3906], ["O", "2c", 0, 0, 0.5], ["O", "4i", 0.4345, 0, 0.707], ["O", "8j", 0.2265, 0.1588, 0.2055]], "relaxed_in": "r²SCAN", "starting_structure": "a calculated one from the Alexandria database"}, "values": {"host_band_gap_eV": 6.25, "stable_charges": [2, 1, 0, -1, -2], "transition_levels": [{"charges": "+2/+1", "above_valence_band_eV": 3.22, "below_conduction_band_eV": 3.03}, {"charges": "+1/0", "above_valence_band_eV": 3.87, "below_conduction_band_eV": 2.38}, {"charges": "0/-1", "above_valence_band_eV": 5.56, "below_conduction_band_eV": 0.69}, {"charges": "-1/-2", "above_valence_band_eV": 6.23, "below_conduction_band_eV": 0.02}]}, "ground_state": {"method": "r²SCAN", "program": "our DFT code", "energy_above_hull_meV_per_atom": 58, "magnetic_order": "none"}, "notes_on_the_results": {"notes": ["Charges from +2 to −2 were calculated, in a supercell of 66 atoms whose images lie 9.7 Å apart. There, at one mean-value k-point, away from Γ, VASP relaxed 14 defect structures with PBEsol, and then, with r²SCAN, the best at each charge that the defect held. A relaxation stops, often at its first step in the second functional, once it is predicted to gain under 4 meV more in the first or 8 meV in the second, and that gain is counted. One that runs out of steps may have up to 50 meV left. The size correction (after Kumagai and Oba) uses a static permittivity of 6.7 to 14.2 by axis. Of three sites it is on the one that is lowest at a charge of +2, by 0.22 and 0.31 eV in PBEsol. Its other charges were started only there, and on another site its levels may differ.", "VASP then ran HSE06 on five of the defect's structures and on the perfect cell, with the atoms held. Those are the states that were stable in r²SCAN or might become so, and the hybrid hasn't tested any other charge. The valence-band top is the perfect cell's highest level, moved by r²SCAN's step from its k-point to the true top, and the gap of 6.2 eV is HSE06's by our DFT code. These values leave out spin–orbit coupling, which narrows the ground state's gap by 0.05 eV.", "As the Fermi level rises through the gap, the defect's charge goes from +2 to +1, then 0, then −1, then −2. (+2/+1) lies 3.22 eV above the valence-band top and 3.03 eV below the conduction-band bottom. (+1/0) lies 3.87 eV above the valence-band top and 2.38 eV below the conduction-band bottom. (0/−1) lies 5.56 eV above the valence-band top and 0.69 eV below the conduction-band bottom. (−1/−2) lies 6.23 eV above the valence-band top and 0.02 eV below the conduction-band bottom.", "Counting from the valence-band top, the study from r²SCAN's energies, in the same gap, has (+2/+1) at 2.98 eV; (+1/0) at 3.79 eV; (0/−1) at 5.44 eV; (−1/−2) at 6.07 eV.", "At a charge of +2, one O atom nearby moves 1.1 Å, to lie between two empty sites, and then has 2 Ta at 1.92 Å. At a charge of +1, with one unpaired electron and 68% of the atoms' spin on one Ta, its 2 nearest Ta (at first 1.93 to 2.25 Å away) move about 0.1 Å outwards. At a charge of 0, its 2 nearest Ta (at first 1.93 to 2.25 Å away) move about 0.05 Å inwards. At a charge of −1, with one unpaired electron and 68% of the atoms' spin on one Ta, its 2 nearest Ta (at first 1.93 to 2.25 Å away) move about 0.15 Å inwards. At a charge of −2, its 2 nearest Ta (at first 1.93 to 2.25 Å away) move about 0.2 Å inwards.", "That near the conduction-band bottom, and at so high a charge, (−1/−2) may not lie in the gap at all, given the error of the correction for the cell's size.", "In the study in r²SCAN, the last electron at a charge of −1 and −2 is bound hardly more deeply, if at all, than one that traps itself in the perfect crystal, which gains 0.74 eV with its self-interaction avoided. So it may belong or pass to the host, and those charges may not be stable. In such a compound of Ta, HSE06's gap may be too wide as well as too narrow, and the levels' depths err with it.", "The remaining notes are on the crystal's structure and ground state.", "The crystal lies 58 meV per atom above another structure of this formula, one built by analogy with a form of Ca₂Nb₂O₇, in space group P2_1.", "Another structure of this formula, a measured one (COD 1001177) in space group Fd-3m, lies 42 meV per atom below the crystal."]}, "run_times": {"this_property": ["Our DFT code, r²SCAN single point (11 atoms, 60 k-points): 6 s on 4 vCPUs (AMD EPYC).", "Our DFT code, HSE06 single point with band energies (11 atoms, 30 k-points, bands at 7 k-points): 57 s on 16 vCPUs (AMD EPYC).", "Our DFT code, r²SCAN single point with band energies (11 atoms, 135 k-points, bands at 4 k-points): 7 s on 4 vCPUs (AMD EPYC).", "Our DFT code, r²SCAN DFPT Γ-point phonons, permittivity and Born charges with their ground state (11 atoms, 60 k-points, further k-points of its own for the field's response): 20 s on 16 vCPUs (AMD EPYC).", "pydefect, finite-size charge corrections, 19 runs: 2 to 3 s each on 4 vCPUs (AMD EPYC), summing to 45 s.", "Its runs, timed or not, include those on the perfect crystal, and the semilocal search for the defect's structures."]}}